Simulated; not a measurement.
{"formula": "Ca3SiO5", "space_group": "P6_3mc", "property": "refractive index and optical absorption", "method": {"name": "r²SCAN by independent particles, moved to HSE06's gap, without excitons, local fields, phonons or spin–orbit coupling", "program": "dft", "known_error": "In our tests on 54 crystals with direct gaps over 1.2 eV, it missed the refractive index measured below the gap by 3% on average, while Abbe numbers were about a quarter too high, and absorption near the edge was often only half the measured."}, "notes": ["The remaining notes are on the crystal's structure and ground state.", "The gap in r²SCAN is typically 20 to 30% too narrow, by our tests."], "structure": {"cell": {"a": 7.193, "c": 5.464}, "sites": [["Ca", "6c", 0.1511, 0.8489, 0], ["Si", "2b", "1/3", "2/3", 0.464], ["O", "2a", 0, 0, 0.2573], ["O", "2b", "1/3", "2/3", 0.161], ["O", "6c", 0.2095, 0.7905, 0.5631]], "relaxed_in": "r²SCAN", "starting_structure": "a calculated one from the Materials Project"}, "values": {"refractive_index_at_long_wavelengths": 1.71, "electronic_permittivity": 2.93, "refractive_index_at_589_nm": 1.73, "birefringence_at_long_wavelengths": 0.003, "birefringence_at_589_nm": 0.003, "abbe_number": 52, "onset_of_direct_absorption_at_1_per_μm_eV": 5.7, "onset_above_band_gap_eV": 1.34, "onset_of_direct_absorption_at_10_per_μm_eV": 7.17, "direct_absorption_at_589_nm_per_μm": 0, "efficiency_of_an_ideal_solar_cell_0.5_μm_thick_by_direct_absorption_percent": 0.0}, "measured": ["Measured on Ca3SiO5 (alite): refractive index 1.718 (at 589 nm).", "Measured on Ca3SiO5 (hatrurite, R3m): size of the birefringence 0.006 (at 589 nm, approximate value, natural mineral).", "Measured on Ca3SiO5 (phase not stated): size of the birefringence 0.009."], "ground_state": {"method": "r²SCAN", "program": "dft", "energy_above_hull_meV_per_atom": 28, "magnetic_order": "none"}, "notes_on_the_results": {"notes": ["Every transition is moved up by 0.99 eV, which makes the least direct gap 4.38 eV, as in HSE06. That is also its band gap, to within 0.02 eV.", "The transition across r²SCAN's least direct gap, at Γ, is weak: its Kane energy 2|p|²/m is 0.13 eV, as a mean over polarisations (0.00 across c and 0.39 along c). The first transition at that point whose mean Kane energy is 1 eV or more lies 1.30 eV higher.", "Direct absorption that is under 1 per μm, but can still matter in a thick piece, begins at the least direct gap of 4.38 eV.", "Some polarisation reaches 1 per μm at 5.68 eV, and at 6.14 eV all of them do, a spread of 0.46 eV. By axis, it is first reached at 5.68 eV across c and 6.14 eV along c.", "Up to 11 eV, the mean ε₂, smoothed, has peaks of 3.3 at 8.6 eV and 5.0 at 10.6 eV.", "The onsets share the error of HSE06's gap. In our tests on crystals other than halides to which it gave 4 to 6 eV, HSE06 missed 14 measured band gaps by 0.4 eV on average, nearly always too narrow, and 28 edges of absorption by as much, either way.", "The remaining notes are on the crystal's structure and ground state.", "Another structure of this formula, one from the Materials Project in space group P-1, lies 12 meV per atom below the crystal."]}, "run_times": {"this_property": ["HSE06 single point with band energies (18 atoms, 36 k-points, bands at 1 k-point): 25 s on 16 vCPUs (AMD EPYC).", "r²SCAN single point with independent-particle optics, 2 runs (18 atoms, 80 k-points): 15 s (1 k-point for the optics, 59 empty bands) and 5.4 min (84 empty bands) on 4 vCPUs (AMD EPYC).", "Together these used 29 vCPU-minutes."]}}